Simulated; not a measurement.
{"material": "amorphous Si₀.₆Sc₀.₄O₁.₈ on Si₃Ge", "family": "amorphous insulators on silicon, germanium and other cubic channels", "design": {"channel": "Si3Ge", "host": "Si", "guest": "Sc", "share": 0.4, "nitrogen": 0}, "what": "one periodic stack of amorphous Si₀.₆Sc₀.₄O₁.₈ and Si₃Ge(001), with two interfaces", "formula": "Sc18Ge24O97Si91", "method": "A stack is periodic, with two abrupt interfaces on Si₃Ge(001), and has no native oxide, interlayer, hydrogen or fixed charge. The insulator has just enough extra anions to take the electrons of the faces' cut bonds. The channel is an unstrained, ordered cell of eight atoms, and not a random alloy. The insulator was melted and quenched between the faces by the learned potential PET-MAD, with every mass set to 25 u, under restraints that keep the channel whole, its back bonds free of anions, the anions apart and the film unpolarised. Then r²SCAN relaxed it for up to about eight steps at one k-point, with the channel's inner planes held, and lined up the two sides by the potentials at their atoms. The insulator's edges are medians over 6 cells of the glass alone, which PET-MAD quenched and r²SCAN relaxed. They are from PBE0 with 1/ε∞ of exact exchange, in one snapshot of PET-MAD's zero-point and 300 K vibrations. The channel's edges are HSE06's at r²SCAN's lattice, with the valence edge raised as spin–orbit coupling raises r²SCAN's. The code is our DFT code, but for the channel's lattice and spin–orbit shift and the glass's ε∞, which are VASP's.", "check_against_measurements": {"summary": "This method failed its check, against internal photoemission from one group on 12 channels and photoemission from seven groups on silicon. Between channels, a change in the insulator's conduction edge over the channel's valence edge was 0.68 eV off (root mean square), where 0.5 was allowed and predicting no change gives 0.70. A change of insulator was 0.69 eV off for electrons, against 0.64, and 0.87 for holes, against 0.92. Without silica, both were about twice as far off as predicting no change. Against internal photoemission, the conduction edges of insulators other than silica lay 0.5 eV too low on silicon, on average, and 0.5 eV too high on germanium. Barriers for holes were 0.7 eV too high on average, and Al₂O₃'s and HfO₂'s on silicon 0.9 to 2.3 eV too high. Nine of the alloy channels weren't compared, SiGe among them. The channel's gap, which the barrier for electrons subtracts, is unchecked, as are the density, the permittivity and the bonds.", "properties": {}}, "caveats": ["The potential feels no long-range field, and it sets where the ions near the interface end up, and so the interface's dipole. Melting eight pairs again in r²SCAN moved their mean barriers by up to 0.7 eV, and the standard errors leave that out.", "A stack has a gap if r²SCAN gives it over 0.3 eV at its one k-point. The others are averaged in, and the mean is unsound if they are the majority.", "By our own rule, a cell is partly crystallised if its cations' strongest Bragg peak is over half a perfect crystal's. Glassy ones have 0.15 to 0.4 of it, and some lie between.", "The hybrid's gaps of these glasses can miss those of real films by about 2 eV either way. Silica's is 9.9 eV against a measured 8.9 (Afanas'ev and Stesmans, 2000)."], "against_photoemission": "This very pair wasn't compared. In the check's Si₀.₆Hf₀.₄O₂ on Si, the insulator's conduction edge over the channel's valence edge is 0.28 eV above one group's measured value, and the barrier for holes is 1.22 eV above one group's measured value. In the check's SiO₂ on Si, the insulator's conduction edge over the channel's valence edge is 0.11 eV below the median of 3 series of measurements (whose values span 0.2 eV), and the barrier for holes is 1.13 eV above the median of 5 series of measurements (whose values span 0.5 eV). This design may miss by another amount.", "this_stack": {"electron_barrier_ev": 3.175, "hole_barrier_ev": 3.763, "r2scan_gap_at_one_k_point_ev": 0.16}, "mean_of_all_stacks": {"electron_barrier_ev": 2.685, "hole_barrier_ev": 4.253, "percent_with_a_gap": 60.0}, "partly_crystallised": false, "strongest_bragg_peak_of_the_cations": 0.199, "mean_atom_of_the_channel_faces": {"bonds_to_insulator_anions": 2.0, "bonds_to_insulator_cations": 0.0, "bonds_along_the_face": 0.125, "share_with_under_four_bonds": 0.062}, "largest_force_left_ev_angstrom": 0.123, "quench_ps": 13.8, "structure_from_learned_potential": {"lattice_angstrom": [[10.99, 0.0, 0.0], [0.0, 10.99, 0.0], [0.0, 0.0, 31.69]], "sites_fractional": [["Si", 0.9721, 0.9837, 0.4448], ["Si", 0.264, 0.2391, 0.4345], ["Si", 0.0795, 0.5268, 0.4427], ["Si", 0.2426, 0.7502, 0.4241], ["Si", 0.5353, 0.0172, 0.4387], ["Si", 0.729, 0.2314, 0.4363], ["Si", 0.4968, 0.5214, 0.4287], ["Si", 0.7213, 0.7068, 0.4351], ["Ge", 0.1355, 0.3695, 0.3923], ["Si", 0.3904, 0.119, 0.393], ["Ge", 0.113, 0.8907, 0.3929], ["Si", 0.371, 0.63, 0.3831], ["Ge", 0.6129, 0.366, 0.3931], ["Si", 0.8741, 0.1234, 0.3956], ["Ge", 0.631, 0.8678, 0.3938], ["Si", 0.8881, 0.6137, 0.3989], ["Si", 0.9978, 0.248, 0.3497], ["Ge", 0.252, 0.0038, 0.3484], ["Si", 0.9956, 0.7485, 0.3501], ["Ge", 0.2485, 0.4972, 0.3441], ["Si", 0.4979, 0.2462, 0.3466], ["Ge", 0.7533, 0.0004, 0.3484], ["Si", 0.5029, 0.7554, 0.3457], ["Ge", 0.7532, 0.4968, 0.3507], ["Si", 0.1236, 0.1264, 0.3035], ["Si", 0.3764, 0.3736, 0.3035], ["Si", 0.1236, 0.6264, 0.3035], ["Si", 0.3764, 0.8736, 0.3035], ["Si", 0.6236, 0.1264, 0.3035], ["Si", 0.8764, 0.3736, 0.3035], ["Si", 0.6236, 0.6264, 0.3035], ["Si", 0.8764, 0.8736, 0.3035], ["Si", 0.9986, 0.0014, 0.2611], ["Si", 0.2514, 0.2486, 0.2611], ["Si", 0.9986, 0.5014, 0.2611], ["Si", 0.2514, 0.7486, 0.2611], ["Si", 0.4986, 0.0014, 0.2611], ["Si", 0.7514, 0.2486, 0.2611], ["Si", 0.4986, 0.5014, 0.2611], ["Si", 0.7514, 0.7486, 0.2611], ["Ge", 0.1236, 0.3736, 0.2177], ["Si", 0.3764, 0.1264, 0.2177], ["Ge", 0.1236, 0.8736, 0.2177], ["Si", 0.3764, 0.6264, 0.2177], ["Ge", 0.6236, 0.3736, 0.2177], ["Si", 0.8764, 0.1264, 0.2177], ["Ge", 0.6236, 0.8736, 0.2177], ["Si", 0.8764, 0.6264, 0.2177], ["Si", 0.9986, 0.2486, 0.1734], ["Ge", 0.2514, 0.0014, 0.1734], ["Si", 0.9986, 0.7486, 0.1734], ["Ge", 0.2514, 0.5014, 0.1734], ["Si", 0.4986, 0.2486, 0.1734], ["Ge", 0.7514, 0.0014, 0.1734], ["Si", 0.4986, 0.7486, 0.1734], ["Ge", 0.7514, 0.5014, 0.1734], ["Si", 0.1236, 0.1264, 0.1301], ["Si", 0.3764, 0.3736, 0.1301], ["Si", 0.1236, 0.6264, 0.1301], ["Si", 0.3764, 0.8736, 0.1301], ["Si", 0.6236, 0.1264, 0.1301], ["Si", 0.8764, 0.3736, 0.1301], ["Si", 0.6236, 0.6264, 0.1301], ["Si", 0.8764, 0.8736, 0.1301], ["Si", 0.9927, 0.0084, 0.0897], ["Si", 0.2515, 0.2468, 0.0862], ["Si", 0.0006, 0.4961, 0.0848], ["Si", 0.2495, 0.7523, 0.0879], ["Si", 0.4981, 0.0015, 0.0861], ["Si", 0.7557, 0.2475, 0.0857], ["Si", 0.4997, 0.503, 0.0889], ["Si", 0.7517, 0.7495, 0.0871], ["Ge", 0.1218, 0.3614, 0.0392], ["Si", 0.3689, 0.1176, 0.0417], ["Ge", 0.1236, 0.8887, 0.049], ["Si", 0.3849, 0.637, 0.0467], ["Ge", 0.6214, 0.3741, 0.0454], ["Si", 0.8979, 0.1406, 0.042], ["Ge", 0.6264, 0.8764, 0.043], ["Si", 0.8737, 0.6247, 0.043], ["Si", 0.0309, 0.2475, 0.976], ["Ge", 0.1925, 0.0439, 0.9969], ["Si", 0.9887, 0.7728, 0.0078], ["Ge", 0.2863, 0.4854, 0.0028], ["Si", 0.4832, 0.2602, 0.0033], ["Ge", 0.7851, 0.9871, 0.0016], ["Si", 0.5079, 0.7497, 0.9976], ["Ge", 0.7129, 0.5307, 0.9986], ["Sc", 0.2367, 0.1438, 0.8641], ["O", 0.1624, 0.4679, 0.7012], ["O", 0.2894, 0.0005, 0.7572], ["O", 0.4426, 0.8346, 0.9645], ["O", 0.4308, 0.5132, 0.4762], ["Si", 0.1293, 0.8213, 0.9331], ["O", 0.9295, 0.5028, 0.507], ["O", 0.9067, 0.7418, 0.5323], ["O", 0.7566, 0.0794, 0.7937], ["O", 0.4108, 0.6122, 0.6905], ["O", 0.7148, 0.5032, 0.6494], ["Sc", 0.4242, 0.6353, 0.7591], ["Si", 0.1756, 0.4568, 0.7523], ["O", 0.1685, 0.3155, 0.7658], ["O", 0.7522, 0.737, 0.682], ["O", 0.3291, 0.4719, 0.5441], ["O", 0.209, 0.973, 0.6278], ["O", 0.9137, 0.3458, 0.9775], ["Si", 0.9691, 0.1612, 0.7085], ["O", 0.6106, 0.2346, 0.5426], ["Si", 0.3681, 0.0341, 0.8009], ["O", 0.0588, 0.0649, 0.6887], ["O", 0.2386, 0.7498, 0.9072], ["O", 0.5968, 0.2406, 0.7919], ["O", 0.7483, 0.4833, 0.9462], ["O", 0.615, 0.6045, 0.4361], ["O", 0.8644, 0.6077, 0.8129], ["Si", 0.8432, 0.1238, 0.9181], ["O", 0.7481, 0.9421, 0.5297], ["O", 0.8298, 0.3278, 0.5523], ["Sc", 0.2181, 0.5456, 0.5948], ["Si", 0.8159, 0.8325, 0.506], ["O", 0.6941, 0.929, 0.6355], ["O", 0.4299, 0.8288, 0.6506], ["Si", 0.9527, 0.6063, 0.5461], ["O", 0.8876, 0.8633, 0.9865], ["O", 0.9231, 0.8215, 0.6335], ["O", 0.7676, 0.2526, 0.9176], ["O", 0.4361, 0.3183, 0.725], ["O", 0.388, 0.3647, 0.9886], ["O", 0.6547, 0.7213, 0.8284], ["Sc", 0.9518, 0.9993, 0.8088], ["O", 0.1454, 0.3234, 0.8604], ["O", 0.4756, 0.7381, 0.5241], ["O", 0.6006, 0.6405, 0.9844], ["Si", 0.737, 0.5648, 0.6039], ["Sc", 0.7983, 0.3334, 0.667], ["O", 0.0605, 0.5275, 0.774], ["Sc", 0.5236, 0.9759, 0.6387], ["O", 0.6473, 0.4774, 0.571], ["O", 0.4783, 0.026, 0.5796], ["O", 0.965, 0.1568, 0.7602], ["Si", 0.0871, 0.3944, 0.9], ["O", 0.9383, 0.3994, 0.8966], ["Sc", 0.4836, 0.5812, 0.551], ["O", 0.3038, 0.5647, 0.9546], ["O", 0.3078, 0.9732, 0.8426], ["Si", 0.9124, 0.5182, 0.776], ["O", 0.1796, 0.1362, 0.5429], ["O", 0.0202, 0.8572, 0.904], ["Si", 0.7903, 0.737, 0.8101], ["O", 0.1729, 0.4762, 0.4806], ["Si", 0.1386, 0.3559, 0.6694], ["O", 0.8618, 0.8456, 0.8335], ["Si", 0.6921, 0.3207, 0.5714], ["O", 0.3391, 0.8037, 0.4581], ["O", 0.4942, 0.505, 0.8087], ["Si", 0.3715, 0.6937, 0.6497], ["O", 0.7185, 0.7381, 0.4854], ["O", 0.3073, 0.5004, 0.7672], ["O", 0.8744, 0.5525, 0.586], ["O", 0.2215, 0.6939, 0.6391], ["O", 0.244, 0.2479, 0.6763], ["Sc", 0.5191, 0.205, 0.9032], ["O", 0.3673, 0.1047, 0.9079], ["Si", 0.4744, 0.4985, 0.8599], ["Sc", 0.8458, 0.8781, 0.898], ["O", 0.3468, 0.1804, 0.8122], ["O", 0.8493, 0.5609, 0.7315], ["O", 0.1255, 0.5357, 0.9022], ["Si", 0.6205, 0.1025, 0.8128], ["O", 0.0027, 0.0405, 0.4917], ["O", 0.7085, 0.2737, 0.6185], ["Si", 0.3989, 0.2598, 0.6793], ["O", 0.6074, 0.1029, 0.8631], ["O", 0.4971, 0.8108, 0.8801], ["Si", 0.7762, 0.8077, 0.6378], ["O", 0.4576, 0.3559, 0.6477], ["Sc", 0.2869, 0.0229, 0.5733], ["O", 0.8005, 0.3156, 0.4712], ["Sc", 0.3798, 0.91, 0.9072], ["O", 0.0825, 0.7289, 0.9706], ["Si", 0.6101, 0.7187, 0.878], ["O", 0.6852, 0.354, 0.7137], ["O", 0.766, 0.0212, 0.9456], ["O", 0.4899, 0.964, 0.4869], ["O", 0.7723, 0.7693, 0.7607], ["Si", 0.0963, 0.1516, 0.5025], ["O", 0.5127, 0.0138, 0.7929], ["O", 0.6365, 0.1211, 0.4577], ["Sc", 0.5553, 0.4644, 0.688], ["O", 0.5719, 0.5767, 0.8862], ["Sc", 0.0996, 0.8354, 0.6485], ["O", 0.0763, 0.1115, 0.8335], ["O", 0.0921, 0.6116, 0.5591], ["O", 0.1264, 0.3184, 0.9427], ["O", 0.1823, 0.8658, 0.7048], ["Sc", 0.0439, 0.272, 0.806], ["O", 0.7081, 0.7088, 0.6032], ["O", 0.0187, 0.2782, 0.5042], ["O", 0.6083, 0.6045, 0.7328], ["O", 0.3033, 0.7642, 0.7686], ["O", 0.0796, 0.8915, 0.781], ["O", 0.972, 0.1439, 0.9434], ["Sc", 0.2382, 0.0417, 0.6867], ["O", 0.0048, 0.2963, 0.6837], ["O", 0.2924, 0.8934, 0.5329], ["O", 0.8813, 0.8753, 0.4609], ["Si", 0.839, 0.3756, 0.9338], ["O", 0.4097, 0.6142, 0.6064], ["O", 0.1323, 0.6653, 0.443], ["O", 0.8654, 0.0548, 0.8747], ["Sc", 0.6063, 0.0554, 0.5348], ["Sc", 0.4313, 0.3353, 0.788], ["O", 0.7232, 0.7557, 0.9073], ["O", 0.4232, 0.1119, 0.6732], ["O", 0.47, 0.3548, 0.8708], ["Si", 0.2049, 0.8681, 0.7567], ["Si", 0.7414, 0.6659, 0.7256], ["O", 0.3328, 0.3047, 0.475], ["Si", 0.8953, 0.3557, 0.5084], ["O", 0.3423, 0.5607, 0.8703], ["O", 0.2091, 0.9397, 0.9496], ["Si", 0.2565, 0.6001, 0.9084], ["O", 0.1409, 0.4074, 0.6227], ["O", 0.1695, 0.1467, 0.4572], ["O", 0.8825, 0.3743, 0.7859], ["Si", 0.3969, 0.8442, 0.5029], ["Sc", 0.7624, 0.2436, 0.7592], ["O", 0.5559, 0.2014, 0.9652], ["Si", 0.3093, 0.4396, 0.4945], ["O", 0.8244, 0.1707, 0.6992]]}, "structure_after_r2scan": {"lattice_angstrom": [[10.99, 0.0, 0.0], [0.0, 10.99, 0.0], [0.0, 0.0, 31.69]], "sites_fractional": [["Si", 0.9694, 0.9823, 0.4431], ["Si", 0.2645, 0.2383, 0.4331], ["Si", 0.078, 0.527, 0.4387], ["Si", 0.2434, 0.7496, 0.4225], ["Si", 0.5352, 0.0161, 0.4375], ["Si", 0.7271, 0.2297, 0.4339], ["Si", 0.4948, 0.5232, 0.4271], ["Si", 0.7205, 0.7058, 0.4338], ["Ge", 0.1358, 0.3678, 0.3911], ["Si", 0.3906, 0.118, 0.3924], ["Ge", 0.1126, 0.8909, 0.3928], ["Si", 0.3697, 0.6298, 0.3816], ["Ge", 0.6099, 0.3659, 0.3924], ["Si", 0.8734, 0.1226, 0.3946], ["Ge", 0.63, 0.8661, 0.3934], ["Si", 0.8888, 0.6138, 0.3991], ["Si", 0.9977, 0.247, 0.3488], ["Ge", 0.2514, 0.0036, 0.3479], ["Si", 0.9958, 0.7481, 0.3497], ["Ge", 0.2479, 0.496, 0.3431], ["Si", 0.4969, 0.2452, 0.3457], ["Ge", 0.752, 0.9996, 0.3477], ["Si", 0.5026, 0.7549, 0.345], ["Ge", 0.7539, 0.4974, 0.3506], ["Si", 0.1236, 0.1264, 0.3035], ["Si", 0.3764, 0.3736, 0.3035], ["Si", 0.1236, 0.6264, 0.3035], ["Si", 0.3764, 0.8736, 0.3035], ["Si", 0.6236, 0.1264, 0.3035], ["Si", 0.8764, 0.3736, 0.3035], ["Si", 0.6236, 0.6264, 0.3035], ["Si", 0.8764, 0.8736, 0.3035], ["Si", 0.9986, 0.0014, 0.2611], ["Si", 0.2514, 0.2486, 0.2611], ["Si", 0.9986, 0.5014, 0.2611], ["Si", 0.2514, 0.7486, 0.2611], ["Si", 0.4986, 0.0014, 0.2611], ["Si", 0.7514, 0.2486, 0.2611], ["Si", 0.4986, 0.5014, 0.2611], ["Si", 0.7514, 0.7486, 0.2611], ["Ge", 0.1236, 0.3736, 0.2177], ["Si", 0.3764, 0.1264, 0.2177], ["Ge", 0.1236, 0.8736, 0.2177], ["Si", 0.3764, 0.6264, 0.2177], ["Ge", 0.6236, 0.3736, 0.2177], ["Si", 0.8764, 0.1264, 0.2177], ["Ge", 0.6236, 0.8736, 0.2177], ["Si", 0.8764, 0.6264, 0.2177], ["Si", 0.9986, 0.2486, 0.1734], ["Ge", 0.2514, 0.0014, 0.1734], ["Si", 0.9986, 0.7486, 0.1734], ["Ge", 0.2514, 0.5014, 0.1734], ["Si", 0.4986, 0.2486, 0.1734], ["Ge", 0.7514, 0.0014, 0.1734], ["Si", 0.4986, 0.7486, 0.1734], ["Ge", 0.7514, 0.5014, 0.1734], ["Si", 0.1236, 0.1264, 0.1301], ["Si", 0.3764, 0.3736, 0.1301], ["Si", 0.1236, 0.6264, 0.1301], ["Si", 0.3764, 0.8736, 0.1301], ["Si", 0.6236, 0.1264, 0.1301], ["Si", 0.8764, 0.3736, 0.1301], ["Si", 0.6236, 0.6264, 0.1301], ["Si", 0.8764, 0.8736, 0.1301], ["Si", 0.9956, 0.0072, 0.0901], ["Si", 0.2516, 0.2436, 0.0864], ["Si", 0.9971, 0.4966, 0.0856], ["Si", 0.2493, 0.7529, 0.0875], ["Si", 0.4985, 0.0004, 0.0856], ["Si", 0.7512, 0.2534, 0.0862], ["Si", 0.4979, 0.5024, 0.088], ["Si", 0.7512, 0.7511, 0.087], ["Ge", 0.1082, 0.351, 0.0422], ["Si", 0.3698, 0.1178, 0.0405], ["Ge", 0.1232, 0.8889, 0.0476], ["Si", 0.3797, 0.6343, 0.0454], ["Ge", 0.6182, 0.3739, 0.0432], ["Si", 0.8971, 0.1471, 0.0454], ["Ge", 0.6272, 0.8776, 0.0417], ["Si", 0.8735, 0.6249, 0.0432], ["Si", 0.0496, 0.2222, 0.967], ["Ge", 0.1956, 0.0427, 0.9956], ["Si", 0.9879, 0.7717, 0.0081], ["Ge", 0.2793, 0.4796, 0.0012], ["Si", 0.48, 0.2594, 0.001], ["Ge", 0.7897, 0.9901, 0.001], ["Si", 0.5093, 0.7454, 0.9969], ["Ge", 0.7157, 0.5303, 0.999], ["Sc", 0.224, 0.1312, 0.8612], ["O", 0.1527, 0.4547, 0.699], ["O", 0.2795, 0.9832, 0.755], ["O", 0.4423, 0.8288, 0.963], ["O", 0.4255, 0.5174, 0.4742], ["Si", 0.1243, 0.8174, 0.9321], ["O", 0.9224, 0.4991, 0.5057], ["O", 0.905, 0.7371, 0.531], ["O", 0.7439, 0.062, 0.791], ["O", 0.3982, 0.5958, 0.6888], ["O", 0.7093, 0.4881, 0.6467], ["Sc", 0.4091, 0.6178, 0.7563], ["Si", 0.1634, 0.4372, 0.7499], ["O", 0.1514, 0.2942, 0.7601], ["O", 0.7433, 0.7236, 0.6798], ["O", 0.3247, 0.4698, 0.5417], ["O", 0.2014, 0.9597, 0.6256], ["O", 0.9331, 0.3207, 0.9744], ["Si", 0.9594, 0.1463, 0.7057], ["O", 0.6039, 0.2261, 0.5389], ["Si", 0.3567, 0.0207, 0.7985], ["O", 0.0504, 0.0501, 0.6867], ["O", 0.2331, 0.7448, 0.906], ["O", 0.5871, 0.2255, 0.789], ["O", 0.7638, 0.4736, 0.9487], ["O", 0.6145, 0.6032, 0.435], ["O", 0.8534, 0.5927, 0.8105], ["Si", 0.8422, 0.1129, 0.9148], ["O", 0.748, 0.9383, 0.529], ["O", 0.824, 0.3191, 0.5496], ["Sc", 0.2122, 0.5326, 0.5929], ["Si", 0.8154, 0.8292, 0.5049], ["O", 0.6851, 0.9152, 0.6329], ["O", 0.4205, 0.8152, 0.6506], ["Si", 0.9478, 0.6004, 0.5446], ["O", 0.889, 0.8648, 0.9871], ["O", 0.9136, 0.8066, 0.6305], ["O", 0.7739, 0.2447, 0.9166], ["O", 0.4274, 0.3056, 0.7236], ["O", 0.3792, 0.3599, 0.9869], ["O", 0.6471, 0.7112, 0.8271], ["Sc", 0.9401, 0.986, 0.8061], ["O", 0.14, 0.3163, 0.8537], ["O", 0.4696, 0.7398, 0.5248], ["O", 0.6025, 0.6368, 0.9822], ["Si", 0.7315, 0.5522, 0.6018], ["Sc", 0.7906, 0.3169, 0.6634], ["O", 0.0476, 0.5053, 0.7724], ["Sc", 0.5152, 0.9615, 0.6385], ["O", 0.6421, 0.4672, 0.5683], ["O", 0.4716, 0.0163, 0.5797], ["O", 0.9495, 0.1425, 0.7573], ["Si", 0.0897, 0.386, 0.8948], ["O", 0.9415, 0.3912, 0.8951], ["Sc", 0.4787, 0.5796, 0.5494], ["O", 0.2997, 0.5596, 0.9528], ["O", 0.2964, 0.9615, 0.8404], ["Si", 0.8989, 0.5016, 0.7737], ["O", 0.1751, 0.1363, 0.5419], ["O", 0.0156, 0.8521, 0.9025], ["Si", 0.7818, 0.7234, 0.8082], ["O", 0.1683, 0.4748, 0.4778], ["Si", 0.1301, 0.3419, 0.6672], ["O", 0.8556, 0.8306, 0.8316], ["Si", 0.6856, 0.3115, 0.5681], ["O", 0.3421, 0.8007, 0.4563], ["O", 0.4867, 0.4987, 0.8052], ["Si", 0.3623, 0.6804, 0.6485], ["O", 0.7167, 0.7365, 0.4842], ["O", 0.2937, 0.48, 0.7666], ["O", 0.8693, 0.5451, 0.5843], ["O", 0.2135, 0.6806, 0.637], ["O", 0.2356, 0.2344, 0.6743], ["Sc", 0.505, 0.1982, 0.9001], ["O", 0.3565, 0.097, 0.9049], ["Si", 0.4686, 0.4911, 0.8562], ["Sc", 0.8402, 0.8668, 0.8959], ["O", 0.3347, 0.1674, 0.8087], ["O", 0.8394, 0.5469, 0.729], ["O", 0.1264, 0.5271, 0.8986], ["Si", 0.6092, 0.0884, 0.8107], ["O", 0.0029, 0.0381, 0.4898], ["O", 0.7015, 0.2593, 0.6146], ["Si", 0.3899, 0.2459, 0.6784], ["O", 0.5949, 0.0932, 0.861], ["O", 0.4876, 0.7945, 0.8789], ["Si", 0.7671, 0.7937, 0.6356], ["O", 0.4498, 0.3395, 0.6459], ["Sc", 0.2802, 0.0202, 0.5724], ["O", 0.7964, 0.3155, 0.4687], ["Sc", 0.3752, 0.8999, 0.9065], ["O", 0.0784, 0.7263, 0.9698], ["Si", 0.6035, 0.7063, 0.8767], ["O", 0.6768, 0.3368, 0.7102], ["O", 0.7666, 0.0155, 0.9445], ["O", 0.4902, 0.9628, 0.4859], ["O", 0.763, 0.7553, 0.7587], ["Si", 0.0941, 0.1506, 0.5008], ["O", 0.5012, 0.9999, 0.7907], ["O", 0.6372, 0.1188, 0.4548], ["Sc", 0.5481, 0.4487, 0.6859], ["O", 0.5704, 0.5613, 0.8836], ["Sc", 0.0907, 0.8223, 0.6459], ["O", 0.0638, 0.1002, 0.8304], ["O", 0.0873, 0.6031, 0.5579], ["O", 0.1387, 0.3017, 0.9348], ["O", 0.1719, 0.8508, 0.7021], ["Sc", 0.0301, 0.2598, 0.8024], ["O", 0.6982, 0.6954, 0.601], ["O", 0.0148, 0.2761, 0.5015], ["O", 0.5988, 0.5903, 0.7295], ["O", 0.2877, 0.7458, 0.7659], ["O", 0.0669, 0.879, 0.7777], ["O", 0.979, 0.1248, 0.9358], ["Sc", 0.2299, 0.0272, 0.6848], ["O", 0.996, 0.2814, 0.6809], ["O", 0.2871, 0.8982, 0.5293], ["O", 0.881, 0.8724, 0.4598], ["Si", 0.8487, 0.3637, 0.934], ["O", 0.4042, 0.6037, 0.6052], ["O", 0.1339, 0.6644, 0.4414], ["O", 0.8531, 0.042, 0.8712], ["Sc", 0.6027, 0.0457, 0.5362], ["Sc", 0.4245, 0.323, 0.7876], ["O", 0.7153, 0.747, 0.9059], ["O", 0.4133, 0.0976, 0.6725], ["O", 0.4572, 0.3451, 0.864], ["Si", 0.1926, 0.8525, 0.7541], ["Si", 0.7317, 0.6522, 0.7235], ["O", 0.3336, 0.3068, 0.4728], ["Si", 0.8907, 0.3522, 0.5063], ["O", 0.341, 0.5587, 0.8682], ["O", 0.2049, 0.9358, 0.9482], ["Si", 0.2544, 0.5959, 0.9064], ["O", 0.1348, 0.3929, 0.6203], ["O", 0.1708, 0.1469, 0.4565], ["O", 0.8664, 0.3586, 0.7834], ["Si", 0.3945, 0.8451, 0.5014], ["Sc", 0.7514, 0.2256, 0.7555], ["O", 0.5485, 0.2052, 0.9609], ["Si", 0.305, 0.441, 0.492], ["O", 0.8152, 0.1539, 0.695]]}, "definitions": "The barrier for holes is the channel's valence edge less the insulator's, and that for electrons is the insulator's conduction edge less the channel's. By our own rule, the glass's valence edge passes over one filled level for every 20 anions, which in oxides usually puts it 0.2 to 0.7 eV under the highest, and with nitrogen can put it further. Its conduction edge passes over up to as many empty levels that are spread over fewer than ten atoms.", "run_times": ["r²SCAN and HSE06 on the channel's crystal in our DFT code (8 atoms): 120 s on 16 vCPUs (Intel Xeon).", "melt, quench and vibrations of the glass with PET-MAD, 6 runs (112 atoms): 978 to 3,005 s each on 4 vCPUs (AMD EPYC, Intel Xeon).", "r²SCAN relaxation of the glass in our DFT code, 6 runs (112 atoms): 117 to 459 s each on 16 vCPUs (AMD EPYC).", "levels of the glass in our DFT code, once with HSE06 and twice with dielectric-dependent PBE0, 6 runs (112 atoms): 226 to 379 s each on 16 vCPUs (AMD EPYC, Intel Xeon).", "melt and quench of the insulator on the channel with PET-MAD, 10 runs (230 atoms): 739 to 1,577 s each on 16 vCPUs (AMD EPYC, Intel Xeon).", "r²SCAN relaxation of the stack in our DFT code, 10 runs (230 atoms): 139 to 426 s each on 16 vCPUs (AMD EPYC, Intel Xeon)."]}